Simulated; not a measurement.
{"formula": "TmAgGe", "space_group": "P-62m", "property": "band gap", "method": {"name": "HSE06, without phonons or spin–orbit coupling", "program": "our DFT code", "known_error": "In our tests HSE06 closed several narrow gaps, of up to 0.3 eV, and an optical one of 0.75 eV. A zero can also be false where the real crystal has a lower symmetry."}, "notes": ["The remaining notes are on the crystal's structure and ground state.", "Tm is calculated as trivalent, with its 4f electrons held in the core, so their moment and levels are left out. Its PAW file is pslibrary's, regenerated with an added f projector that was set by agreement with VASP."], "caution": "The crystal's structure or ground state is in some doubt; see the notes after the results.", "structure": {"cell": {"a": 7.056, "c": 4.148}, "sites": [["Tm", "3f", 0.4157, 0, 0], ["Ag", "3g", 0.7477, 0, 0.5], ["Ge", "1a", 0, 0, 0], ["Ge", "2d", "1/3", "2/3", 0.5]], "relaxed_in": "r²SCAN", "starting_structure": "a calculated one from the Materials Project"}, "values": {"band_gap_eV": 0.0}, "ground_state": {"method": "r²SCAN", "program": "our DFT code", "energy_above_hull_meV_per_atom": 0, "band_gap_eV": 0.0, "magnetic_order_without_4f_moments": "none"}, "notes_on_the_results": {"notes": ["The valence and conduction bands overlap, by at least 0.31 eV.", "The remaining notes are on the crystal's structure and ground state.", "Learned potentials relaxed some other structures of this formula and put them higher, and DFT didn't calculate them, so one may still be lower."]}, "run_times": {"this_property": ["Our DFT code, HSE06 single point with band energies (9 atoms, 112 k-points, bands at 7 k-points): 3.6 min on 16 vCPUs (AMD EPYC)."]}}